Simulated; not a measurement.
{"formula": "Os4Al13", "space_group": "C2/m", "property": "Mössbauer parameters", "of": {"nucleus": "189Os"}, "method": {"name": "r²SCAN", "program": "dft", "known_error": "These runs use's own PAW data, which differ from the ground state's."}, "notes": ["The parameters are for atoms at rest. Velocities are for the γ ray of 36.2 keV. The coupling is eQVzz, for the ground level's tabulated quadrupole moment Q of +860 mb (Stone, IAEA, INDC(NDS)-0833, 2021). A site's number counts its element's sites in the structure's order.", "The isomer shift is against a source of ¹⁸⁹Ir, from the density at the nucleus by a straight line that is fitted to the measured shifts of 5 sites. So few sites, none of them in an alloy, make the known error itself unsure, and three of them are complex ions, which we calculated in salts of our own choice. We haven't compared this nucleus's calculated couplings with measured ones.", "Spin–orbit coupling is left out, which can move the gradients at and beside Os. In our tests it moved some heavy elements' by next to nothing, and Bi's in Bi₂Se₃ by over half."], "values": {"sites": {"Os1": {"isomer_shift_mm_per_s": -0.16, "quadrupole_coupling_mm_per_s": 4.16, "Vzz_1e21_V_per_m2": 5.83, "asymmetry": 0.68, "Vzz_axis": "at 53° to its shortest bond (to Al)"}, "Os2": {"isomer_shift_mm_per_s": -0.07, "quadrupole_coupling_mm_per_s": 7.55, "Vzz_1e21_V_per_m2": 10.6, "asymmetry": 0.3, "Vzz_axis": "at 69° to its shortest bond (to Al)"}}, "mean_isomer_shift_mm_per_s": -0.12}, "structure": {"cell": {"a": 17.587, "b": 4.21, "c": 7.801, "beta": 115.99}, "sites": [["Os", "4i", 0.2054, 0, 0.7079], ["Os", "4i", 0.4906, 0, 0.1947], ["Al", "2a", 0, 0, 0], ["Al", "4i", 0.0869, 0, 0.7957], ["Al", "4i", 0.0885, 0, 0.3655], ["Al", "4i", 0.241, 0, 0.3831], ["Al", "4i", 0.2948, 0, 0.0829], ["Al", "4i", 0.3701, 0, 0.8414], ["Al", "4i", 0.4145, 0, 0.4321]], "relaxed_in": "r²SCAN", "starting_structure": "a calculated one from the Materials Project"}, "ground_state": {"method": "r²SCAN", "program": "dft", "energy_above_hull_meV_per_atom": 0, "magnetic_order": "none"}, "notes_on_the_results": {"notes": ["By Löwdin's projections in the DFT code, Os1's d orbitals hold 7.40 electrons, and dxy + dx²−y² − (dxz + dyz)/2 − dz² is +0.09, with z along the axis of Vzz; Os2's d orbitals hold 7.40 electrons, and dxy + dx²−y² − (dxz + dyz)/2 − dz² is +0.06, with z along the axis of Vzz. These counts move charge from anions to cations, so they compare only between sites with like neighbours, and to about 0.03 electron. A positive imbalance makes Vzz more positive, but uneven p orbitals, which aren't counted, often outweigh it."]}, "run_times": {"this_property": ["r²SCAN single point with electric field gradients (17 atoms, 768 k-points): 92 s on 4 vCPUs (Intel Xeon).", "r²SCAN single point with electric field gradients on a coarser k-mesh as a check (17 atoms, 384 k-points): 72 s on 4 vCPUs (Intel Xeon).", "r²SCAN single point (17 atoms, 384 k-points): 13 s on 16 vCPUs (AMD EPYC).", "Together these used 14 vCPU-minutes."]}}